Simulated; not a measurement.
{"formula": "BaSnO3", "space_group": "Pm-3m", "property": "core-level binding energy in X-ray photoemission", "of": {"line": "Ba 3d5/2"}, "method": {"name": "HSE06 without the valence electrons' spin–orbit coupling, with a core electron taken out of one atom in a supercell of 80 atoms, and the valence electrons relaxed (ΔSCF)", "program": "dft", "known_error": "In our tests without moments, this calculation in HSE06 put 15 measured lines of elements past Ti too low by 0.4 to 2.8 eV, and in our runs it put the 3d lines of Ba and Cs about 5 eV below estimates that add r²SCAN's shift to the metal's measured line, so only differences between one element's crystals should be set against measurements."}, "notes": ["The hole leaves the supercell charged. The DFT code adds 0.46 eV for its periodic images, with the electrons' permittivity of 4.3 that it gives in r²SCAN.", "Counted from the valence band's top, an energy tells as much of that top as of the atom's charge, and a spectrum that is counted from the Fermi level would lie higher.", "The energies are the calculation's own, with no measured line to set their scale. In the supercell, the DFT code's search for a lower state of the electrons was off. Satellites, vibrations and surfaces are left out.", "The remaining notes are on the crystal's structure and ground state.", "The gap of an oxide of Zn, Cd, In or tetravalent Sn in r²SCAN is often half the real one."], "values": {"binding_energy_from_the_valence_band_top_eV": 772.87, "counted_from": "the valence band's top"}, "structure": {"cell": {"a": 4.131}, "sites": [["Ba", "1a", 0, 0, 0], ["Sn", "1b", 0.5, 0.5, 0.5], ["O", "3c", 0, 0.5, 0.5]], "relaxed_in": "r²SCAN", "starting_structure": "a measured one from the Crystallography Open Database"}, "ground_state": {"method": "r²SCAN", "program": "dft", "energy_above_hull_meV_per_atom": 0, "magnetic_order": "none"}, "notes_on_the_results": {"notes": ["The same calculation in plain r²SCAN gives 776.54 eV. Part of that difference is the core's own, and alike in all of the element's crystals."]}, "run_times": {"this_property": ["HSE06 single point (5 atoms, 128 k-points): 7 s on 16 vCPUs (AMD EPYC).", "r²SCAN DFPT permittivity and Born charges with their ground state (5 atoms, 256 k-points, 256-point k-mesh for the density and further k-points of its own for the field's response): 13 s on 4 vCPUs (AMD EPYC).", "pydefect, image-charge correction: 2 s on 4 vCPUs (AMD EPYC).", "HSE06 ΔSCF core-level binding energy from a ground state and a spin-polarised core-hole run (80 atoms, 2×2×2 k-mesh): 12 min on 32 vCPUs (AMD EPYC).", "r²SCAN single point (5 atoms, 128 k-points): 3 s on 4 vCPUs (AMD EPYC).", "r²SCAN ΔSCF core-level binding energy from a ground state and a spin-polarised core-hole run (80 atoms, 2×2×2 k-mesh): 45 s on 16 vCPUs (AMD EPYC).", "Together these used 6.6 vCPU-hours."]}}